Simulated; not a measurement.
{"formula": "MoO2F2", "space_group": "Pmc2_1", "property": "Bader charges", "method": {"name": "r²SCAN+rVV10, with Bader's analysis of the density", "program": "our DFT code", "known_error": "In our tests on over 100 crystals, our DFT code's and VASP's mean charges of an element differed by 0.01 e in the median, and by about 0.3 e at most, in perchlorates, where our DFT code's match a calculation with all the electrons."}, "notes": ["A Bader charge is not an oxidation state: in a salt it's usually smaller, and in an alloy it also counts how the atoms share the space.", "Our own script averages the atoms' charges, and gives any maximum of the density on a bond between two like atoms of a non-metal or metalloid to those atoms.", "The remaining notes are on the crystal's structure and ground state.", "In a wide-gap oxide of Ti, V, Nb, Ta, Mo or W, the gap in r²SCAN+rVV10 is typically 0 to 15% below the measured edge of absorption, by our tests."], "caution": "The crystal's structure or ground state is in some doubt; see the notes after the results.", "values": {"mean_charges_e": {"Mo": 2.96, "O": -0.91, "F": -0.57}, "mean_basin_volumes_Å3": {"Mo": 9.0, "O": 15.6, "F": 16.1}}, "structure": {"cell": {"a": 6.38, "b": 3.944, "c": 7.793}, "sites": [["Mo", "2a", 0, 0.0614, 0], ["O", "2a", 0, 0.0063, 0.219], ["O", "2a", 0, 0.4935, 0.9765], ["F", "4c", 0.278, 0.0289, 0.4558]], "relaxed_in": "r²SCAN+rVV10", "starting_structure": "a calculated one from the Alexandria database"}, "ground_state": {"method": "r²SCAN+rVV10", "program": "our DFT code", "energy_above_hull_meV_per_atom": 61, "magnetic_order": "none"}, "notes_on_the_results": {"notes": ["The basins leave out 26% of the cell, where the density is under 0.001 electrons per bohr³.", "The remaining notes are on the crystal's structure and ground state.", "The crystal lies 61 meV per atom above another structure of this formula, one from Alexandria in space group Cmcm."]}, "run_times": {"this_property": ["Our DFT code, r²SCAN+rVV10 single point with Bader charges (10 atoms, 200 k-points): 20 s on 4 vCPUs (AMD EPYC)."]}}